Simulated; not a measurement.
{"film": "amorphous In–Ga–Zn oxide (In:Ga:Zn = 10:1:1)", "defect": "one H in an oxygen vacancy", "method": "Plane-wave PAW DFT in VASP 6.6.1, with the potentials In_d, Ga_d_GW, Zn, O and H, at 450 eV, in a periodic amorphous cell of about 72 metal atoms, made self-consistent at the one k-point (¼, ¼, ¼). Each run begins with a rough one in PBEsol, which in a charged cell gives a BRMIX warning, as it starts from neutral atoms. Every run is a single point at a structure that r²SCAN relaxed in our DFT code, in a cell that a learned potential had quenched. A defect's structure is a minimum from a search about one site. It needn't be the lowest there, nor its charge the stable one. The cell has one defect for about 100 O, and a uniform background cancels any charge. Its O are matched to the perfect film's by the least movement, which also names any vacant site, and a distance from the defect is from the nearest of that site and its H. r²SCAN and LAK are meta-GGAs, and HSE06 is a screened hybrid. A quadrupole coupling, as NMR sees it, is C_Q = eQV_zz/h, where V_zz is the largest principal value in size of the electric field gradient at the nucleus, with the atoms at rest and no spin. η is that tensor's asymmetry, from 0 to 1, and near 1 the sign of C_Q means little. Q is 2.85783 for ²H, −25.58 for ¹⁷O, 772 for ¹¹⁵In, 107 for ⁷¹Ga and 122 for ⁶⁷Zn, in mb (Pyykkö, Mol. Phys. 116, 1328, 2018), the last good to 8%. The cores are frozen, so their polarisation is left out. The atoms described are any H, any hydroxyl's O, the nearest metal to any H on metal and, where electrons are trapped, the nearby metal or pair of metals whose spheres gain most s electrons in r²SCAN. Beside an H, those must also match the metals that hold the electrons in our DFT code. If that leaves no O or no metal, the most changed one is added, which is that within 4 Å whose 1s level the defect moves most, up or down. In, Ga and Zn count as bonded to O within 2.65, 2.35 and 2.5 Å, and to H within 2.45, 2.2 and 2.25, and H to O within 1.3.", "film's_making": "The film is modelled by 7 cubic, periodic and stoichiometric cells of 177 atoms, with no surface and no hydrogen of their own. A learned potential cooled each from a melt, at 30 K/ps from 1,900 to 700 K, at no pressure. Most compositions were cooled more slowly, but those like this one then tend to crystallise. 1 more of this film's cells was dropped for beginning to crystallise. r²SCAN relaxed the cells to zero pressure, though a cube keeps a shear stress of about 1 GPa, and aged them: it put a vacancy (neutral, and +2) or a proton at each O, or a hydride beside each metal atom, relaxed, undid that and relaxed again, and kept any form that was over 0.04 eV lower with no O–O or metal–metal bond. A wider search can still find lower ones. A sputtered or ALD film isn't made so, and its structure may differ.", "known_errors": "Against PySCF's r²SCAN with all electrons in 11 small molecules, the gradients at In, Ga and Zn were on average 10 to 12% too small with the usual potentials, and 2 to 4% with semicore ones, which free the next s and p shells. With either they were about 4% too small at O, and 3% too large at H. In four cells of amorphous InGaZnO₄, semicore potentials raised In's by 10%, Ga's by 9% and Zn's by 4%. No value here is corrected for that. In five defects' cells with the usual potentials, a cutoff of 600 eV or four k-points moved an element's in r²SCAN by under 1% on average. No larger cell was tried, and no second code has repeated a film.", "lab_check": "Against seven measured couplings of Zn, Ga and O in crystalline oxides and hydroxides, r²SCAN's median miss was 20%, which misses our bar of 15%, LAK's 20% and HSE06's 18%. r²SCAN's were 20 to 26% too small at three Ga, 43% at the one Zn, and up to 17% too large at three O. With semicore potentials, which we tried afterwards, its median miss was 18%. We found none at In or H, or in a film.", "series": "Quadrupole couplings: single H atoms in oxygen vacancies in amorphous In–Ga–Zn oxide (In:Ga:Zn = 10:1:1)", "cell": {"name": "cell 3, site 150", "atoms_with_no_defect": "In60 Ga6 Zn6 O105", "side_Å": 13.24, "film's_density_g/cm³": 6.57}, "charge": "+1", "hydrogen_is": "H on metal", "metals_about_the_vacant_site_in_the_perfect_film": "In3Zn", "atoms_within_4_Å_of_the_defect_or_described_below,_by_their_numbers_in_this_cell,_xyz_in_Å": "the vacant site: 0.23 0.26 -0.27; H 176: 0.00 0.00 0.00; In 26: 0.35 -1.62 0.79; In 13: -1.71 0.89 -0.50; Zn 70: 0.20 -0.30 -2.64; O 118: 0.53 2.32 -1.99; O 156: 2.39 0.14 -1.96; O 124: -0.97 2.62 0.50; O 82: -1.70 -0.54 -2.14; In 19: 1.20 2.92 -0.09; O 78: 1.27 -0.79 2.53; O 153: -2.91 0.00 1.01; O 158: 2.02 2.15 1.58; O 74: 1.76 -2.69 -0.22; O 163: -1.12 -3.00 -0.72; In 21: 0.86 1.18 2.97; O 127: -1.13 -2.45 1.98; O 147: -1.22 0.78 3.15; O 110: 0.87 -2.13 -2.73; In 34: 4.04 0.65 -0.59; O 146: -2.82 1.94 -1.93; O 162: 3.20 2.60 -1.02; In 57: 2.40 1.91 -3.09", "nuclei": [{"nucleus": "²H of atom 176", "is": "an H on metal", "neighbours_(and_how_many_O_each_metal_has)": "In at 1.84 Å (4 O), In at 1.99 Å (4 O); nearest O at 2.79 and 2.84 Å", "C_Q_MHz": {"r²SCAN": 0.056, "LAK": 0.059, "HSE06": 0.058}, "η": {"r²SCAN": 0.2, "LAK": 0.19, "HSE06": 0.2}}, {"nucleus": "¹⁷O of atom 118", "is": "the most changed O within 4 Å", "neighbours_(and_how_many_O_each_metal_has)": "In at 2.09 Å (5 O), In at 2.10 Å (5 O), In at 2.21 Å (6 O)", "from_the_defect_Å": 2.7, "in_the_perfect_film": "In at 2.08 Å (6 O), In at 2.11 Å (6 O), In at 2.17 Å (6 O)", "moved_from_there_Å": 0.25, "in_the_perfect_film_in_r²SCAN": {"C_Q_MHz": 3.15, "η": 0.34}, "C_Q_MHz": {"r²SCAN": 1.53, "LAK": 1.38, "HSE06": 1.7}, "η": {"r²SCAN": 0.27, "LAK": 0.25, "HSE06": 0.33}}, {"nucleus": "¹¹⁵In of atom 26", "is": "the nearest metal to an H on metal", "neighbours": "O at 2.04, 2.07, 2.13 and 2.53 Å; H at 1.84 Å; nearest metal In at 3.22 Å", "from_the_defect_Å": 1.84, "in_the_perfect_film": "O at 2.03, 2.05, 2.08 and 2.10 Å; nearest metal In at 3.37 Å", "moved_from_there_Å": 0.36, "in_the_perfect_film_in_r²SCAN": {"C_Q_MHz": -113, "η": 0.87}, "C_Q_MHz": {"r²SCAN": 181, "LAK": 179, "HSE06": -192}, "η": {"r²SCAN": 0.97, "LAK": 0.97, "HSE06": 0.96}}], "other_atoms_within_4_Å": {"columns": "the atom (and its neighbours), its distance from the defect in Å, C_Q in MHz in the perfect film in r²SCAN, the same here in r²SCAN, LAK and HSE06, and η here in r²SCAN", "rows": ["In 13 (4 O and 1 H, was 5 O) 1.99 -97 158 158 168 0.33", "Zn 70 (4 O, was 5 O) 2.43 -8.2 29.8 30.6 30.1 0.17", "O 156 (In3Zn) 2.75 2.85 1.82 1.58 2.01 0.38", "O 124 (In2Ga) 2.76 3.66 4.33 4.03 4.51 0.32", "O 82 (In3Zn) 2.79 -2.72 4.10 3.90 4.19 0.61", "In 19 (5 O, was 6 O) 2.84 -339 -320 -317 -337 0.47", "O 78 (In3) 2.93 5.68 5.48 4.99 5.81 0.27", "O 153 (In2Ga, was In3Ga) 3.08 3.60 4.33 4.11 4.48 0.15", "O 158 (In3) 3.19 4.52 4.93 4.43 5.28 0.41", "O 74 (In3) 3.22 -2.84 -3.20 -3.08 -3.30 0.27", "O 163 (In3Zn, was In2Zn) 3.29 3.61 3.13 2.85 3.33 0.41", "In 21 (5 O) 3.31 285 304 300 318 0.11", "O 127 (In3Zn) 3.35 3.15 2.41 2.24 2.54 0.45", "O 147 (In3) 3.46 3.70 -2.48 -2.29 -2.61 0.93", "O 110 (In2Zn2) 3.49 -1.14 1.91 1.80 1.98 0.32", "In 34 (5 O) 3.85 189 202 197 213 0.39", "O 146 (In3) 3.86 -4.75 -4.53 -4.26 4.78 0.97", "O 162 (In4) 3.86 1.81 1.73 1.61 1.84 0.41", "In 57 (6 O) 3.93 -289 -300 -298 -318 0.39"]}, "run_times": ["r²SCAN ground state, with core levels and field gradients, in VASP, 2 runs (177 atoms): 698 to 779 s each on 16 vCPUs (AMD EPYC, Intel Xeon).", "LAK ground state, with core levels and field gradients, in VASP (177 atoms): 1,343 s on 16 vCPUs (Intel Xeon).", "HSE06 ground state, with core levels and field gradients, in VASP (177 atoms): 3,671 s on 16 vCPUs (AMD EPYC)."]}